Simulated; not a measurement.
{"formula": "Ca3Cu4Sn7", "space_group": "C2/m", "property": "Bader charges", "method": {"name": "r²SCAN, with Bader's analysis of the density", "program": "our DFT code", "known_error": "In our tests on over 100 crystals, our DFT code's and VASP's mean charges of an element differed by 0.01 e in the median, and by about 0.3 e at most, in perchlorates, where our DFT code's match a calculation with all the electrons."}, "notes": ["Sites are numbered by element in the order of the structure's list, and are given only where an element's atoms differ by 0.05 e or more.", "A Bader charge is not an oxidation state: in a salt it's usually smaller, and in an alloy it also counts how the atoms share the space.", "Our own script averages the atoms' charges, and gives any maximum of the density on a bond between two like atoms of a non-metal or metalloid to those atoms.", "Electrons between the atoms, as in an electride, count as an atom's unless the density has a maximum there.", "The values leave out spin–orbit coupling.", "The remaining notes are on the crystal's structure and ground state.", "r²SCAN puts grey tin, the reference for Sn, about 0.1 eV per atom too far below white tin, the metal (against the real difference in Mehl et al., arXiv:2010.07168). So a metal's formation energy can be about 0.1 eV too high for each Sn atom, as our fit to measured intermetallics also finds, with a wide scatter. That changes its energy above the hull only where elemental Sn is a competing phase."], "structure": {"cell": {"a": 16.869, "b": 4.345, "c": 10.231, "beta": 123.4}, "sites": [["Ca", "2a", 0, 0, 0], ["Ca", "4i", 0.3214, 0, 0.3157], ["Cu", "4i", 0.1306, 0, 0.8653], ["Cu", "4i", 0.3473, 0, 0.7263], ["Sn", "2c", 0, 0, 0.5], ["Sn", "4i", 0.1722, 0, 0.4354], ["Sn", "4i", 0.3114, 0, 0.9443], ["Sn", "4i", 0.4906, 0, 0.2521]], "relaxed_in": "r²SCAN", "starting_structure": "a calculated one from the Alexandria database"}, "values": {"mean_charges_e": {"Ca": 1.38, "Cu": -0.47, "Sn": -0.32}, "charges_of_unlike_sites_e": {"Ca1": 1.42, "Ca2": 1.36}, "mean_basin_volumes_Å3": {"Ca": 14.6, "Cu": 18.6, "Sn": 27.8}}, "ground_state": {"method": "r²SCAN", "program": "our DFT code", "energy_above_hull_meV_per_atom": 57, "magnetic_order": "none"}, "run_times": {"this_property": ["Our DFT code, r²SCAN single point with Bader charges (14 atoms, 288 k-points): 29 s on 16 vCPUs (AMD EPYC)."]}}